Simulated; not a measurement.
{"property": "adsorption energy", "adsorbate": "EtSH", "adsorbate_name": "ethanethiol", "adsorbate_formula": "C2H6S", "surface": "bare monoclinic ZrO₂(001)", "series": ["Adsorption of EtSH on monoclinic ZrO₂(001), changing how the surface is ended"], "definition": "The energy of the slab with one adsorbate, less those of the relaxed clean slab and the free adsorbate, so that a negative one means binding. It has no zero-point, thermal or spin–orbit term.", "method": "Plane-wave PAW DFT, with a dipole correction and Gaussian smearing of 0.01 eV, extrapolated to none. r²SCAN+rVV10 relaxed the slabs at a cutoff of 570 eV with the Γ point. rev-vdW-DF2, RPBE-D3, HSE06-D3 and ωB97M-V are self-consistent single points on those structures, at 510 eV (570 for ωB97M-V). D3 is the dftd3 library's, with zero damping for RPBE and Becke–Johnson damping for HSE06. The free adsorbate is in a box, at Γ, relaxed from a conformer that the learned potential OrbMol chose. The DFT code's cutoffs are the middle of a smooth edge, and its single points have its search for lower electronic states. The slab's runs have no spin, and that with the adsorbate was tested for a magnetic state.", "slab": "The slab was cut from the bulk crystal, with 4 trilayers, of which the lowest is held. Its back is bare and relaxed. Its cell has 64 O and 32 Zr, and one adsorbate on one side, which is 0.93 per nm².", "search": "The learned potential PET-MAD with D3 proposed poses from 80 starts and 48 further moves, and a second search proposed other sites for a product. DFT took a few steps in 13 trials, and went on to relax 5. The search was for the whole molecule, and didn't look for its reactions, whose products may lie much lower. Starts were put in contact, so a barrier may lie between the gas and a structure here.", "known_errors": "Against 25 measured energies of small molecules on bare MgO, TiO₂ and ZnO, r²SCAN+rVV10 passed our check. It missed them by 0.12 eV on average (20% of their mean), always binding too strongly, and changes between like cases by 0.08 eV (23%). The other methods' errors in the energies were 9% in rev-vdW-DF2, 17% in RPBE-D3, 24% in HSE06-D3 and 19% in ωB97M-V. None of those adsorbates had S, so this case counts as unchecked. In 76 adsorptions of molecules on silicon and, less often, its oxide and nitride, mostly weak ones, the mean differences from our values corrected to CCSD(T) were 8% (0.05 eV) for r²SCAN+rVV10, 10% for rev-vdW-DF2, 12% for ωB97M-V, 15% for RPBE-D3 and 17% for HSE06-D3. In 70 random cases, two searches that were at least as thorough as this one differed by over 0.05 eV in five (by up to 1.2 eV, or about 50%), and in a sixth only one of them found a minimum with the molecule whole. So a lower structure is missed in a few per cent or more. In 25 cases, 1.3 to 2 times the area moved the energy by 0.02 eV on average (1%), and 0.19 at most. In 27 cases on nine crystalline faces, a slab half as thick again moved it by 0.01 eV on average (1%) and 0.08 at most, but on rutile TiO₂(110) the thickness moved it by up to 0.3 eV (12%).", "notes": ["The energies here count from a higher, metastable form."], "adsorption_energy_eV": {"r²SCAN+rVV10": -1.19, "rev-vdW-DF2": -1.04, "RPBE-D3": -0.93, "HSE06-D3": -1.27, "ωB97M-V": -1.16}, "agreement": "The 5 functionals agree on the sign. They span 0.34 eV, or 29% of r²SCAN+rVV10's value.", "lower_product_from_another_start": {"about": "So in r²SCAN+rVV10 the whole adsorbate is at best metastable. The barrier to this wasn't calculated and may be high, and other products may lie lower.", "binding": "It is split into C2H5S (bonded to the surface's Zr) and H (bonded to the surface's O). Within the adsorbate 1 S–H bond opened.", "energy_from_the_same_zero_eV": {"r²SCAN+rVV10": -2.02, "rev-vdW-DF2": -1.73, "RPBE-D3": -1.53, "HSE06-D3": -2.21, "ωB97M-V": -2.06}}, "log10_of_the_desorption_rate_per_s": {"about": "Only an estimate, which takes the binding energy for the barrier. Its prefactor of 1e16 per second is assumed, and could be off by two or three powers of ten. Each 0.1 eV of error in the energy is about another, and r²SCAN+rVV10 mostly binds too strongly, so the true rate is probably higher, and may lie outside the range. A reaction may come first.", "150 °C": {"r²SCAN+rVV10": 2, "range_over_the_functionals": [1, 5]}, "300 °C": {"r²SCAN+rVV10": 6, "range_over_the_functionals": [5, 8]}}, "in_r²SCAN+rVV10": {"geometry": {"about": "A bond here is a distance within 0.4 Å of the sum of two covalent radii, or 0.3 Å with H.", "binding": "Its S is bonded to 1 Zr of the surface. It donates 1 hydrogen bond.", "bonds_to_the_surface": {"adsorbate S (which had bonds to 1 C and 1 H) to surface Zr (which had bonds to 5 O)": {"ang": [2.77], "bond_index_ICOBI": [0.41]}}, "hydrogen_bonds_ang": [{"adsorbate S–H···O": 1.99}], "height_of_its_lowest_S_over_the_outermost_O_ang": 1.77, "its_most_changed_bonds_free_and_adsorbed_ang": {"S–H": [[1.343, 1.365]]}, "angles_free_and_adsorbed_deg": {"at its bonded S": [[96.6], [99.9]]}, "largest_move_in_the_slab_but_for_H_ang": {"O": 0.16}, "shortest_distance_to_its_periodic_images_ang": 7.42}, "parts_of_the_energy_eV": {"straining_the_slab": 0.16, "straining_the_adsorbate": 0.05, "joining_the_two_in_those_shapes": -1.4}, "rVV10's_term_within_the_whole_eV": -0.29, "bader_charges_e": {"net_on_the_adsorbate's_atoms": 0.06, "at_its_closest_bonds_before_and_after": {"adsorbate S (which had bonds to 1 C and 1 H)": [0.0, -0.17], "surface Zr (which had bonds to 5 O)": [2.61, 2.6]}}, "dipole_of_the_free_adsorbate_debye": 1.72, "shift_of_the_vacuum_level_on_adsorption_eV": -0.65, "structure": {"about": "In Å, from the slab's nearest atom, with z along the outward normal.", "cell_ang": [[10.255, 0.0, 0.0], [0.0, 10.464, 0.0], [0.0, 0.0, 31.0]], "adsorbate": ["C -1.44 1.95 3.10", "C -0.84 3.16 2.41", "S 0.76 2.77 1.62", "H -2.37 2.23 3.60", "H -1.66 1.16 2.39", "H -0.76 1.54 3.86", "H -1.51 3.54 1.63", "H -0.61 3.96 3.11", "H 0.52 1.48 1.23"], "nearest_atoms_of_the_slab": ["O 0.00 0.00 0.00", "O -2.40 2.67 -0.29", "Zr 1.21 3.95 -0.84", "O -0.03 5.33 -0.02", "O 2.88 2.67 -0.36", "Zr -1.18 1.33 -1.13", "O 0.40 2.44 -2.00", "Zr -3.93 3.98 -0.94", "Zr 1.23 -1.28 -0.93", "O 2.51 -0.01 -1.71"]}}, "orbital_levels_from_the_vacuum_eV": {"about": "A thin slab's edges differ from a thick crystal's, and may be those of either face. An empty level within 1.2 eV of the vacuum is left out.", "r²SCAN+rVV10": {"clean_slab_over_the_whole_zone": {"highest_filled": -7.34, "lowest_empty": -3.36}, "free_adsorbate": {"highest_filled": -5.78}, "with_the_adsorbate_on_the_mesh": {"highest_filled": -6.69, "lowest_empty": -2.7, "shares_of_those_on_the_adsorbate": [0.02, 0.0]}}, "HSE06": {"clean_slab_over_the_whole_zone": {"highest_filled": -8.05, "lowest_empty": -2.99}, "free_adsorbate": {"highest_filled": -6.4}, "with_the_adsorbate_on_the_mesh": {"highest_filled": -7.37, "lowest_empty": -2.33, "shares_of_those_on_the_adsorbate": [0.47, 0.0]}}}, "runs_below": "They are those on the slab with its adsorbate, and any that ran out of memory. The references' had like inputs, and are left out with their warnings. The first steps were stopped after six on purpose, which the DFT code can call a failure.", "run_times": ["search for poses with the learned potential PET-MAD-S 1.6.0 and D3 (105 atoms): 863 s on 16 vCPUs (Intel Xeon).", "r²SCAN+rVV10 first steps from several poses in the DFT code, 4 runs (105 atoms): 132 to 727 s each on 8 vCPUs (AMD EPYC, Intel Xeon).", "r²SCAN+rVV10 relaxation, 5 runs (105 atoms): 60 to 260 s each on 8 vCPUs (Intel Xeon).", "relaxations with a learned potential, and not DFT (105 atoms): 14 s on one shared H100.", "r²SCAN+rVV10 single point, 3 runs (105 atoms): 251 to 514 s each on 8 vCPUs (Intel Xeon).", "rev-vdW-DF2 and RPBE single points, 2 runs (105 atoms): 31 to 44 s each on 8 vCPUs (AMD EPYC).", "HSE06 single point, 2 runs (105 atoms): 478 to 605 s each on 8 vCPUs (Intel Xeon).", "ωB97M-V single point, 2 runs (105 atoms): 1,690 to 2,861 s each on 8 vCPUs (Intel Xeon)."]}